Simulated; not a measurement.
{"series": "Ions by the loss of NEt2 from SiMeₙ(NEt2), in the gas", "what_changes": "the number of Me ligands, n", "about": "These values are gathered from the members' own records, and the series may have further members that aren't given here. A pair of members is compared in the methods that have both. The methods disagree on it if two put it in opposite orders, each by more than any stated margin, and it's otherwise too close to tell if one is within that margin. Signs are counted likewise. A percentage is null where the mean size is within the margin. Agreement between methods doesn't show that they're right.", "quantities": [{"quantity": "the threshold at 0 K of dissociative attachment, with the electron on what is lost, in eV", "methods_and_checks": ["A threshold is the least energy that an electron has to bring for the parts at rest, with no barrier or resonance calculated, and a negative one means that the step gives out energy. Single points in PySCF, in a triple-zeta basis with diffuse functions (quadruple zeta for CCSD(T)), on ωB97X-D3(BJ) structures, with a shared spin–orbit shift and, unless the value is vertical, zero-point energy. A member may never have been made. Each ion has the lowest form that any start reached. Other isomers weren't searched for, and may lie lower. Thresholds of attachment aren't checked against measurements."], "members": [{"member": "e⁻ + Si(NEt2) → Si + NEt2⁻", "ωB97M-V": 3.22, "PBE0-D3(BJ)": 3.23, "r²SCAN-D4": 3.14, "B2GP-PLYP-D3(BJ)": 3.22, "CCSD(T)": 3.17}, {"member": "e⁻ + SiMe(NEt2) → SiMe + NEt2⁻", "ωB97M-V": 3.35, "PBE0-D3(BJ)": 3.24, "r²SCAN-D4": 3.12, "B2GP-PLYP-D3(BJ)": 3.32, "CCSD(T)": 3.31}, {"member": "e⁻ + SiMe2(NEt2) → SiMe2 + NEt2⁻", "ωB97M-V": 2.07, "PBE0-D3(BJ)": 2.35, "r²SCAN-D4": 2.33, "B2GP-PLYP-D3(BJ)": 2.27, "CCSD(T)": 2.16}, {"member": "e⁻ + SiMe3(NEt2) → SiMe3 + NEt2⁻", "ωB97M-V": 3.45, "PBE0-D3(BJ)": 3.22, "r²SCAN-D4": 3.05, "B2GP-PLYP-D3(BJ)": 3.35, "CCSD(T)": 3.37}], "agreement": {"margin": 0.05, "all methods": {"on_each_member's_sign": {"agree": 4, "disagree": 0}, "on_each_pair's_order": {"agree": 3, "disagree": 2, "too_close_to_tell": 1}}, "PBE0-D3(BJ) against ωB97M-V": {"on_each_member's_sign": {"agree": 4, "disagree": 0}, "on_each_pair's_order": {"agree": 3, "disagree": 0, "too_close_to_tell": 3}, "mean_difference": -0.0125, "mean_absolute_difference_as_percent_of_the_mean_size": 5.2, "mean_absolute_difference_in_changes_between_members_as_percent_of_their_mean_size": 38.6}, "r²SCAN-D4 against ωB97M-V": {"on_each_member's_sign": {"agree": 4, "disagree": 0}, "on_each_pair's_order": {"agree": 3, "disagree": 2, "too_close_to_tell": 1}, "mean_difference": -0.113, "mean_absolute_difference_as_percent_of_the_mean_size": 8.0, "mean_absolute_difference_in_changes_between_members_as_percent_of_their_mean_size": 49.9}, "B2GP-PLYP-D3(BJ) against ωB97M-V": {"on_each_member's_sign": {"agree": 4, "disagree": 0}, "on_each_pair's_order": {"agree": 5, "disagree": 0, "too_close_to_tell": 1}, "mean_difference": 0.0175, "mean_absolute_difference_as_percent_of_the_mean_size": 2.7, "mean_absolute_difference_in_changes_between_members_as_percent_of_their_mean_size": 21.8}, "CCSD(T) against ωB97M-V": {"on_each_member's_sign": {"agree": 4, "disagree": 0}, "on_each_pair's_order": {"agree": 6, "disagree": 0}, "mean_difference": -0.02, "mean_absolute_difference_as_percent_of_the_mean_size": 2.2, "mean_absolute_difference_in_changes_between_members_as_percent_of_their_mean_size": 12.2}}}, {"quantity": "the threshold at 0 K of dissociative ionisation, in eV", "methods_and_checks": ["A threshold is the least energy that an electron has to bring for the parts at rest, with no barrier or resonance calculated, and a negative one means that the step gives out energy. Single points in PySCF, in a triple-zeta basis with diffuse functions (quadruple zeta for CCSD(T)), on ωB97X-D3(BJ) structures, with a shared spin–orbit shift and, unless the value is vertical, zero-point energy. A member may never have been made. Each ion has the lowest form that any start reached. Other isomers weren't searched for, and may lie lower. The check that follows covers only the members that are marked as within it. On 16 measured thresholds of dissociative ionisation (of halomethanes, three hydrides and three carbonyls), ωB97M-V is off by a mean of 0.25 eV (2.1%), which passes the limit of 3% that was set beforehand, as do its trends."], "members": [{"member": "e⁻ + Si(NEt2) → Si⁺ + NEt2 + 2 e⁻", "ωB97M-V": 11.77, "PBE0-D3(BJ)": 12.0, "r²SCAN-D4": 12.03, "B2GP-PLYP-D3(BJ)": 11.89, "CCSD(T)": 12.02}, {"member": "e⁻ + SiMe(NEt2) → SiMe⁺ + NEt2 + 2 e⁻", "ωB97M-V": 10.8, "PBE0-D3(BJ)": 10.91, "r²SCAN-D4": 10.89, "B2GP-PLYP-D3(BJ)": 10.94, "CCSD(T)": 11.06}, {"member": "e⁻ + SiMe2(NEt2) → SiMe2⁺ + NEt2 + 2 e⁻", "ωB97M-V": 10.48, "PBE0-D3(BJ)": 10.49, "r²SCAN-D4": 10.41, "B2GP-PLYP-D3(BJ)": 10.58, "CCSD(T)": 10.74}, {"member": "e⁻ + SiMe3(NEt2) → SiMe3⁺ + NEt2 + 2 e⁻", "ωB97M-V": 10.15, "PBE0-D3(BJ)": 10.03, "r²SCAN-D4": 9.95, "B2GP-PLYP-D3(BJ)": 10.19, "CCSD(T)": 10.36}], "agreement": {"margin": 0.05, "all methods": {"on_each_member's_sign": {"agree": 4, "disagree": 0}, "on_each_pair's_order": {"agree": 6, "disagree": 0}}, "PBE0-D3(BJ) against ωB97M-V": {"on_each_member's_sign": {"agree": 4, "disagree": 0}, "on_each_pair's_order": {"agree": 6, "disagree": 0}, "mean_difference": 0.0575, "mean_absolute_difference_as_percent_of_the_mean_size": 1.1, "mean_absolute_difference_in_changes_between_members_as_percent_of_their_mean_size": 22.2}, "r²SCAN-D4 against ωB97M-V": {"on_each_member's_sign": {"agree": 4, "disagree": 0}, "on_each_pair's_order": {"agree": 6, "disagree": 0}, "mean_difference": 0.02, "mean_absolute_difference_as_percent_of_the_mean_size": 1.4, "mean_absolute_difference_in_changes_between_members_as_percent_of_their_mean_size": 29.7}, "B2GP-PLYP-D3(BJ) against ωB97M-V": {"on_each_member's_sign": {"agree": 4, "disagree": 0}, "on_each_pair's_order": {"agree": 6, "disagree": 0}, "mean_difference": 0.1, "mean_absolute_difference_as_percent_of_the_mean_size": 0.9, "mean_absolute_difference_in_changes_between_members_as_percent_of_their_mean_size": 6.2}, "CCSD(T) against ωB97M-V": {"on_each_member's_sign": {"agree": 4, "disagree": 0}, "on_each_pair's_order": {"agree": 6, "disagree": 0}, "mean_difference": 0.245, "mean_absolute_difference_as_percent_of_the_mean_size": 2.3, "mean_absolute_difference_in_changes_between_members_as_percent_of_their_mean_size": 3.1}}}, {"quantity": "the threshold at 0 K of dissociative attachment, with the electron on what remains, in eV", "methods_and_checks": ["A threshold is the least energy that an electron has to bring for the parts at rest, with no barrier or resonance calculated, and a negative one means that the step gives out energy. Single points in PySCF, in a triple-zeta basis with diffuse functions (quadruple zeta for CCSD(T)), on ωB97X-D3(BJ) structures, with a shared spin–orbit shift and, unless the value is vertical, zero-point energy. A member may never have been made. Each ion has the lowest form that any start reached. Other isomers weren't searched for, and may lie lower. Thresholds of attachment aren't checked against measurements."], "members": [{"member": "e⁻ + Si(NEt2) → Si⁻ + NEt2", "ωB97M-V": 2.6, "PBE0-D3(BJ)": 2.37, "r²SCAN-D4": 2.21, "B2GP-PLYP-D3(BJ)": 2.64, "CCSD(T)": 2.5}, {"member": "e⁻ + SiMe(NEt2) → SiMe⁻ + NEt2", "ωB97M-V": 3.31, "PBE0-D3(BJ)": 2.92, "r²SCAN-D4": 2.72, "B2GP-PLYP-D3(BJ)": 3.24, "CCSD(T)": 3.21}, {"member": "e⁻ + SiMe2(NEt2) → SiMe2⁻ + NEt2", "ωB97M-V": 2.41, "PBE0-D3(BJ)": 2.38, "r²SCAN-D4": 2.27, "B2GP-PLYP-D3(BJ)": 2.53, "CCSD(T)": 2.45}, {"member": "e⁻ + SiMe3(NEt2) → SiMe3⁻ + NEt2", "ωB97M-V": 3.18, "PBE0-D3(BJ)": 3.08, "r²SCAN-D4": 2.97, "B2GP-PLYP-D3(BJ)": 3.25, "CCSD(T)": 3.19}], "agreement": {"margin": 0.05, "all methods": {"on_each_member's_sign": {"agree": 4, "disagree": 0}, "on_each_pair's_order": {"agree": 4, "disagree": 2}}, "PBE0-D3(BJ) against ωB97M-V": {"on_each_member's_sign": {"agree": 4, "disagree": 0}, "on_each_pair's_order": {"agree": 4, "disagree": 1, "too_close_to_tell": 1}, "mean_difference": -0.188, "mean_absolute_difference_as_percent_of_the_mean_size": 6.5, "mean_absolute_difference_in_changes_between_members_as_percent_of_their_mean_size": 36.9}, "r²SCAN-D4 against ωB97M-V": {"on_each_member's_sign": {"agree": 4, "disagree": 0}, "on_each_pair's_order": {"agree": 4, "disagree": 2}, "mean_difference": -0.333, "mean_absolute_difference_as_percent_of_the_mean_size": 11.6, "mean_absolute_difference_in_changes_between_members_as_percent_of_their_mean_size": 46.6}, "B2GP-PLYP-D3(BJ) against ωB97M-V": {"on_each_member's_sign": {"agree": 4, "disagree": 0}, "on_each_pair's_order": {"agree": 5, "disagree": 0, "too_close_to_tell": 1}, "mean_difference": 0.04, "mean_absolute_difference_as_percent_of_the_mean_size": 2.6, "mean_absolute_difference_in_changes_between_members_as_percent_of_their_mean_size": 18.3}, "CCSD(T) against ωB97M-V": {"on_each_member's_sign": {"agree": 4, "disagree": 0}, "on_each_pair's_order": {"agree": 4, "disagree": 0, "too_close_to_tell": 2}, "mean_difference": -0.0375, "mean_absolute_difference_as_percent_of_the_mean_size": 2.2, "mean_absolute_difference_in_changes_between_members_as_percent_of_their_mean_size": 16.2}}}]}